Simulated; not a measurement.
{"formula": "Cu2Al", "space_group": "Cmcm", "property": "plasma frequency and Fermi velocity", "method": {"name": "r²SCAN", "program": "The DFT code and BoltzTraP2 26.3.1", "known_error": "In our tests on 28 metals, its plasma frequencies missed the measured ones by 13% in the median and were mostly too high, most of all in the magnets Fe and FeSn, at 1.7 and 2.6 times the measured."}, "notes": ["BoltzTraP2 interpolated the bands from 3128 irreducible k-points. The sums over the Fermi surface are at 300 K, without spin–orbit coupling. The plasma frequency is Drude's, unscreened. All electrons are taken to have one mean free path λ, which isn't calculated. Correlations that make electrons heavier are left out."], "caution": "The crystal's structure or ground state is in some doubt; see the notes after the results.", "structure": {"cell": {"a": 2.842, "b": 12.664, "c": 4.12}, "sites": [["Cu", "4c", 0, 0.0661, 0.25], ["Cu", "4c", 0, 0.7313, 0.25], ["Al", "4c", 0, 0.399, 0.25]], "relaxed_in": "r²SCAN", "starting_structure": "a calculated one from the Alexandria database"}, "values": {"plasma_frequency_eV": 7.74, "rms_fermi_velocity_1e5_m_per_s": 11.1, "resistivity_times_mean_free_path_1e-16_ohm_m2": 9.32, "lowest_plasma_frequency_eV": 7.32, "highest_plasma_frequency_eV": 8.27, "resistivity_times_mean_free_path_along_best_axis_1e-16_ohm_m2": 8.29, "resistivity_times_mean_free_path_along_worst_axis_1e-16_ohm_m2": 10.1}, "ground_state": {"method": "r²SCAN", "program": "dft", "energy_above_hull_meV_per_atom": 14, "magnetic_order": "none"}, "notes_on_the_results": {"notes": ["The plasma frequency is 8.27 eV along c, 7.58 along b and 7.32 along a, with a root mean square of 7.74. On their own k-mesh, these sums have 0.23 states per eV and atom at the Fermi level.", "The resistivity times λ is 8.29 × 10⁻¹⁶ Ω m² along c, 9.77 along b and 10.1 along a, with a harmonic mean of 9.32.", "The remaining notes are on the crystal's structure and ground state.", "The crystal's relaxation moved far from the starting structure.", "Another structure of this formula, one built by analogy with a form of Ag₂Al, in space group Cmcm too but with its atoms arranged differently, lies 6 meV per atom below the crystal."]}, "run_times": {"this_property": ["r²SCAN single point with band energies, 4 runs (6 atoms, 560 k-points): from 6 s (bands at 170 k-points) to 21 s (bands at 320 k-points) on 4 vCPUs, summing to 59 s.", "r²SCAN single point with band energies, 4 runs (6 atoms, 560 k-points): from 5 s (bands at 491 k-points) to 15 s (bands at 1,564 k-points) on 16 vCPUs, summing to 38 s.", "BoltzTraP2, band interpolation and Boltzmann transport, 4 runs (6 atoms, 4 bands): from 7 s (491 irreducible k-points) to 90 s (3,128 irreducible k-points) on 4 vCPUs (AMD EPYC), summing to 2.0 min.", "Together these used 22 vCPU-minutes."]}}